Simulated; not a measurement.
{"formula": "PtSiSb", "space_group": "Pbca", "property": "point defect", "of": {"defect": "Pt vacancy"}, "method": {"name": "r²SCAN supercell at one k-point, searched from several starting structures in PBEsol, corrected for its size, and set against HSE06's band edges", "program": "VASP 6.6.1, with our DFT code for the band edges and the permittivity, and pydefect 0.10.1 for the correction", "known_error": "This sort of defect wasn't checked systematically, but donors' levels deeper than 0.1 eV were 0.4 eV from measured ones on average, and anion vacancies' 0.6 eV; formation energies were 0.5 eV off for Schottky and Frenkel pairs, nearly all in halides, and a like calculation of neutral oxygen vacancies was 0.8 eV off."}, "caution": "Some of these results are doubtful; see the notes after them.", "values": {"host_band_gap_eV": 0.38, "stable_charges": [0], "transition_levels": [], "formation_energy_with_fermi_level_at_valence_band_top_eV": {"0": 2.82, "-1": 3.23, "-2": 3.77}, "formation_energy_with_fermi_level_in_mid_gap_eV": 2.82, "growth_for_these_energies": {"favours_the_defect": "most", "chemical_potentials_from_elements_at_0_K_eV": {"Pt": -1.52}, "in_equilibrium_with": ["elemental Si", "solid PtSb₂ from the Materials Project"]}, "opposite_growth": {"chemical_potentials_from_elements_at_0_K_eV": {"Pt": -1.24}, "in_equilibrium_with": ["solid PtSb₂ from the Materials Project", "solid PtSi from the Materials Project"], "adds_to_formation_energy_eV": 0.28}}, "structure": {"cell": {"a": 6.358, "b": 6.375, "c": 11.552}, "sites": [["Pt", "8c", 0.0114, 0.1188, 0.1064], ["Si", "8c", 0.1449, 0.7344, 0.5739], ["Sb", "8c", 0.1161, 0.0066, 0.3271]], "relaxed_in": "r²SCAN", "starting_structure": "a measured one from the Crystallography Open Database"}, "ground_state": {"method": "r²SCAN", "program": "our DFT code", "energy_above_hull_meV_per_atom": 0, "magnetic_order": "none"}, "notes_on_the_results": {"notes": ["Charges from +2 to −2 were calculated, in a supercell of 96 atoms whose images lie 12.8 Å apart. There, at one mean-value k-point, away from Γ, VASP relaxed ten defect structures with PBEsol, and then, with r²SCAN, the best at each charge that the defect held. A relaxation stops, often at its first step in the second functional, once it is predicted to gain under 4 meV more in the first or 8 meV in the second, and that gain is counted. One that runs out of steps may have up to 50 meV left. The size correction (after Kumagai and Oba) uses a static permittivity of 27 to 30 by axis, from our DFT code's perturbation theory with r²SCAN. That functional gives this crystal a direct gap of only 0.39 eV, so the permittivity is a rough one, from a coarse k-mesh that avoids the points of high symmetry.", "Aligned by the mean electrostatic potential, HSE06's valence-band top lies 0.17 eV below r²SCAN's, and its conduction-band bottom level with r²SCAN's, whose gap is 0.21 eV with the supercell's settings. These values leave out spin–orbit coupling, which widens the ground state's gap by 0.02 eV. Unless it is said below, a deep level stays put while those edges move, so its depth changes by that edge's shift.", "The defect is neutral at every Fermi level, with no level in the gap. No negative state was found to be stable in the gap (though the crossing (0/−1) lies only 0.03 eV inside the conduction band).", "At a charge of 0, its 3 nearest Si (at first 2.41 to 2.44 Å away) move about 0.05 Å inwards, its 3 nearest Sb (at first 2.72 Å away) move about 0.1 Å inwards, and its nearest Pt (at first 2.89 Å away) moves about 0.1 Å inwards.", "At a charge of −2, where it isn't stable, the last carriers may be the band's own, which only so small a cell holds near the defect.", "The remaining notes are on the crystal's structure and ground state.", "The ground state's band edges weren't searched for again with spin–orbit coupling, so its gap with that may be too wide.", "Without spin–orbit coupling, a narrow gap in r²SCAN of a compound of Sb, Te, Hg or Tl can be too wide as well as too narrow."]}, "run_times": {"this_property": ["Our DFT code, r²SCAN single point (24 atoms, 18 k-points): 10 s on 4 vCPUs (AMD EPYC).", "Our DFT code, HSE06 single point with band energies, 3 runs (24 atoms, 54 k-points): from 5.7 min (bands at 14 k-points) to 9.5 min (bands at 15 k-points) on 32 vCPUs (AMD EPYC), summing to 22 min.", "Our DFT code, r²SCAN single point with band energies (24 atoms, 75 k-points, bands at 4 k-points): 38 s on 4 vCPUs (AMD EPYC).", "Our DFT code, r²SCAN DFPT permittivity and Born charges with their ground state (24 atoms, 18 k-points): 25 min on 4 vCPUs (AMD EPYC).", "Our DFT code, r²SCAN DFPT Γ-point phonons with their ground state (24 atoms, 18 k-points): 31 min on 16 vCPUs (AMD EPYC).", "pydefect, finite-size charge corrections, 10 runs: 2 to 3 s each on 4 vCPUs, summing to 21 s.", "Its runs, timed or not, include those on the perfect crystal, and any on an element, but not those behind its hull of competing phases."]}}